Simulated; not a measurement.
{"formula": "WN", "space_group": "Pm-3m", "property": "optical response and colour of a metal", "method": {"name": "r²SCAN", "program": "dft", "known_error": "In our tests on 21 metals, its reflectance near 633 nm missed the measured one by 4 percentage points in the median, but by 19 to 28 in copper, TiN and AuAl₂, and in an earlier test by 38 in VN."}, "notes": ["The spectrum is that of independent particles, without local fields or spin–orbit coupling. The free electrons' damping isn't calculated, but taken as 0.1 eV. The transitions between bands are smeared by 0.1 eV, and their lifetimes, which would smooth peaks and dips, are left out.", "A reflectance is a flat surface's at normal incidence, and the colour is that of its mirror reflection in daylight. They and ε are means over polarisations. The film is free-standing and has that mean ε, and the sunlight is AM1.5G. The sphere is far smaller than the wavelength, and a value for a range is a mean over photon energy.", "The lowest plasmon is taken as the first energy at which ε₁ rises through zero with an ε₂ under 2, or under 5 if that zero is sharp. The strongest peak of energy loss can lie far higher. Over 8 eV ε₁ often grazes zero, so the plasmon can be many eV wide, and another zero could have counted. Its energy hasn't been tested against measurement."], "structure": {"cell": {"a": 4.101}, "sites": [["W", "3c", 0, 0.5, 0.5], ["N", "3d", 0.5, 0, 0]], "relaxed_in": "r²SCAN", "starting_structure": "a calculated one from the Open Quantum Materials Database"}, "values": {"unscreened_plasma_energy_of_free_electrons_eV": 5.53, "lowest_plasmon_eV": 14.68, "interband_onset_eV": null, "reflectance_percent": {"450 nm": 52, "550 nm": 48, "633 nm": 45, "650 nm": 45}, "permittivity_at_633_nm": {"ε1": 13, "ε2": 16}, "interband_ε2": {"0.5 eV": 0.8, "0.75 eV": 0.94, "1 eV": 7.1, "1.25 eV": 8.5, "1.5 eV": 12, "2 eV": 16, "3 eV": 25, "5 eV": 11}, "colour_CIELAB": {"L*": 75, "a*": -2, "b*": -5, "C*": 5}, "sunlight_absorbed_by_an_opaque_piece_percent": 49, "daylight_through_a_10_nm_film_percent": 21, "absorption_of_a_small_sphere_in_water_um2_per_um3": {"400 to 700 nm": 8.3, "700 to 1350 nm": 7.2}, "mean_interband_ε2_from_800_to_2500_nm": 5.7}, "ground_state": {"method": "r²SCAN", "program": "dft", "energy_above_hull_meV_per_atom": 0, "magnetic_order": "none"}, "notes_on_the_results": {"notes": ["The mean ε₁ first rises through zero at 1.09 eV, but with an ε₂ of 11 that is too damped to count as a plasmon. The lowest zero that is sharp, or has little loss, is the plasmon at 14.68 eV.", "Up to 8 eV, the mean ε₂ of the transitions between bands has a local peak of 26 at 2.9 eV. It is already over 1 at 0.3 eV, the lowest energy that is looked at, so no onset is given. But it falls under 1 higher up. Counting only energies below 5 eV, it stays there longest from 0.46 eV, and that stretch ends at 0.76 eV. A clear window, in which it stays under 1 just above the plasmon, is looked for only where the plasmon lies under 5 eV.", "Between 0.5 and 5 eV, a small sphere of it in water absorbs with its most prominent peak at 0.98 eV, where its cross-section for each volume is 11 μm² per μm³ and ε is −4.3 + 9.7i. By 5 eV that cross-section has risen further, to 47. The sphere's plasmon needs ε₁ near −3.5 and a small ε₂."]}, "run_times": {"this_property": ["r²SCAN single point with independent-particle optics (6 atoms, 864 k-points, 39 empty bands): 1.8 min on 4 vCPUs (AMD EPYC)."]}}